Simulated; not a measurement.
{"series": "CH3C(CH)CH3* → CH3C(CH)CH2* + H*, on the clean faces of conductors", "what_changes": "the face", "about": "These values are gathered from the members' own records, and the series may have further members that aren't given here. A pair of members is compared in the methods that have both. The methods disagree on it if two put it in opposite orders, each by more than any stated margin, and it's otherwise too close to tell if one is within that margin. Signs are counted likewise. A percentage is null where the mean size is within the margin. Agreement between methods doesn't show that they're right.", "quantities": [{"quantity": "the reaction's energy, in eV", "methods_and_checks": ["Plane-wave PAW DFT. rev-vdW-DF2 made the structures and vibrations, from starts that learned potentials proposed, and r²SCAN+rVV10, optB88-vdW and RPBE are single points on those structures. optB88-vdW is close kin to rev-vdW-DF2, so their agreement shows little, and RPBE has no dispersion, so it binds large fragments too weakly. A star marks what is adsorbed. Each fragment is alone in its cell on a clean face, where a film that grows is crowded and rough. Energies are electronic, with no zero-point energy unless they say so. Against 9 binding energies of H, O and small molecules on Ru, Rh and Ir, derived from measurements, the mean absolute error was 0.33 eV (29% of the mean size) in rev-vdW-DF2, 0.49 (43%) in r²SCAN+rVV10, 0.33 (29%) in optB88-vdW and 0.29 (25%) in RPBE. In rev-vdW-DF2, all of them were too strong. RPBE's error is mostly that of NH₃ and two alkanes, which it binds too weakly or not at all. In rev-vdW-DF2, 7 differences between them of over 0.2 eV (0.61 on average) were 25% off, and 100% had the right sign. So rev-vdW-DF2 missed our pass mark (0.2 eV and 25%, with differences under 50% off and 85% right in sign). Trends between faces are barely tested. No measured case had a halogen, a precursor or a large ligand, or was on Mo or a compound."], "members": [{"member": "Cu(111)", "rev-vdW-DF2": 0.36, "r²SCAN+rVV10": 0.13, "optB88-vdW": 0.47, "RPBE": 0.69}, {"member": "hexagonal MoSi₂(10-11)", "rev-vdW-DF2": -0.33, "r²SCAN+rVV10": -0.47, "optB88-vdW": -0.34, "RPBE": -0.18}], "agreement": {"margin": 0.05, "all methods but RPBE": {"on_each_member's_sign": {"agree": 2, "disagree": 0}, "on_each_pair's_order": {"agree": 1, "disagree": 0}}, "all methods": {"on_each_member's_sign": {"agree": 2, "disagree": 0}, "on_each_pair's_order": {"agree": 1, "disagree": 0}}, "r²SCAN+rVV10 against rev-vdW-DF2": {"on_each_member's_sign": {"agree": 2, "disagree": 0}, "on_each_pair's_order": {"agree": 1, "disagree": 0}, "mean_difference": -0.185, "mean_absolute_difference_as_percent_of_the_mean_size": 53.6, "mean_absolute_difference_in_changes_between_members_as_percent_of_their_mean_size": 13.0}, "optB88-vdW against rev-vdW-DF2": {"on_each_member's_sign": {"agree": 2, "disagree": 0}, "on_each_pair's_order": {"agree": 1, "disagree": 0}, "mean_difference": 0.05, "mean_absolute_difference_as_percent_of_the_mean_size": 17.4, "mean_absolute_difference_in_changes_between_members_as_percent_of_their_mean_size": 17.4}, "RPBE against rev-vdW-DF2": {"on_each_member's_sign": {"agree": 2, "disagree": 0}, "on_each_pair's_order": {"agree": 1, "disagree": 0}, "mean_difference": 0.24, "mean_absolute_difference_as_percent_of_the_mean_size": 69.6, "mean_absolute_difference_in_changes_between_members_as_percent_of_their_mean_size": 26.1}}}, {"quantity": "the barrier, as the rise from the reactants to the highest of them, the top and the products, in eV", "methods_and_checks": ["Plane-wave PAW DFT. rev-vdW-DF2 made the structures and vibrations, from starts that learned potentials proposed, and r²SCAN+rVV10, optB88-vdW and RPBE are single points on those structures. optB88-vdW is close kin to rev-vdW-DF2, so their agreement shows little, and RPBE has no dispersion, so it binds large fragments too weakly. A star marks what is adsorbed. Each fragment is alone in its cell on a clean face, where a film that grows is crowded and rough. Energies are electronic, with no zero-point energy unless they say so. Against 15 barriers of small molecules on Ru, Rh, Ir and NiAl, derived from measurements (three are those of functionals that match molecular beams, one of them RPBE), the mean absolute error was 0.41 eV (46% of the mean size) in rev-vdW-DF2, 0.50 (55%) in r²SCAN+rVV10, 0.35 (39%) in optB88-vdW and 0.16 (18%) in RPBE. On average rev-vdW-DF2 put the 7 from the gas 0.56 eV (77%) too low, the 5 splittings on the surface 0.29 eV (31%) too low and the 3 recombinations 0.28 eV (22%) too high. In rev-vdW-DF2, 29 differences between them of over 0.2 eV (0.87 on average) were 58% off, and 86% had the right sign. So rev-vdW-DF2 missed our pass mark (0.2 eV and 25%, with differences under 50% off and 85% right in sign). RPBE met it. Trends between faces are barely tested. No measured case had a halogen, a precursor or a large ligand, or was on Mo or a silicide."], "members": [{"member": "Cu(111)", "rev-vdW-DF2": 1.09, "r²SCAN+rVV10": 1.01, "optB88-vdW": 1.17, "RPBE": 1.36}, {"member": "hexagonal MoSi₂(10-11)", "rev-vdW-DF2": 1.11, "r²SCAN+rVV10": 1.19, "optB88-vdW": 1.1, "RPBE": 1.11}], "agreement": {"margin": 0.05, "all methods but RPBE": {"on_each_member's_sign": {"agree": 2, "disagree": 0}, "on_each_pair's_order": {"agree": 0, "disagree": 1}}, "all methods": {"on_each_member's_sign": {"agree": 2, "disagree": 0}, "on_each_pair's_order": {"agree": 0, "disagree": 1}}, "r²SCAN+rVV10 against rev-vdW-DF2": {"on_each_member's_sign": {"agree": 2, "disagree": 0}, "on_each_pair's_order": {"agree": 0, "disagree": 0, "too_close_to_tell": 1}, "mean_difference": 0.0, "mean_absolute_difference_as_percent_of_the_mean_size": 7.3, "mean_absolute_difference_in_changes_between_members_as_percent_of_their_mean_size": null}, "optB88-vdW against rev-vdW-DF2": {"on_each_member's_sign": {"agree": 2, "disagree": 0}, "on_each_pair's_order": {"agree": 0, "disagree": 0, "too_close_to_tell": 1}, "mean_difference": 0.035, "mean_absolute_difference_as_percent_of_the_mean_size": 4.1, "mean_absolute_difference_in_changes_between_members_as_percent_of_their_mean_size": null}, "RPBE against rev-vdW-DF2": {"on_each_member's_sign": {"agree": 2, "disagree": 0}, "on_each_pair's_order": {"agree": 0, "disagree": 0, "too_close_to_tell": 1}, "mean_difference": 0.135, "mean_absolute_difference_as_percent_of_the_mean_size": 12.3, "mean_absolute_difference_in_changes_between_members_as_percent_of_their_mean_size": null}}}]}